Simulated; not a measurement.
{"formula": "ZnSe", "space_group": "F-43m", "property": "point defect", "of": {"defect": "In on Zn's site"}, "method": {"name": "HSE06 supercell at one k-point, with the atoms relaxed from where r²SCAN left them after a search in PBEsol, and corrected for its size, with r²SCAN's changes of energy in a larger supercell of 128 atoms", "program": "VASP 6.6.1, with our DFT code for the band gap and the permittivities, and pydefect 0.10.1 for the correction", "known_error": "Twenty donors' levels were 0.13 eV from measured ones on average, but the eight deeper than 0.1 eV were 0.3 off and the worst 1.2; those tests had no larger supercell and no relaxation in the hybrid."}, "notes": ["Charges from +1 to −1 were calculated, in a supercell of 54 atoms whose images lie 12.0 Å apart. There, at one mean-value k-point, away from Γ, VASP relaxed ten defect structures with PBEsol, and then, with r²SCAN, the best at each charge that the defect held. A relaxation stops, often at its first step in the second functional, once it is predicted to gain under 4 meV more in the first or 8 meV in the second, and that gain is counted. One that runs out of steps may have up to 50 meV left. The size correction (after Kumagai and Oba) uses a static permittivity of 9.5.", "Only the nearest neighbours are listed, so longer bonds may be left out.", "The remaining notes are on the crystal's structure and ground state.", "The gap in r²SCAN is typically 20 to 30% too narrow, by our tests."], "caution": "Some of these results are doubtful; see the notes after them.", "values": {"host_band_gap_eV": 2.42, "stable_charges": [1, 0], "transition_levels": [{"charges": "+1/0", "above_valence_band_eV": 2.4, "below_conduction_band_eV": 0.02, "kind": "shallow donor"}]}, "measured": ["Measured on ZnSe (F-43m): defect level below the conduction band 0.029 eV (for In, donor, optical).", "Measured on ZnSe (F-43m): defect level below the conduction band 28.2 meV (for In, donor).", "Measured on ZnSe (F-43m): defect level below the conduction band 28.2 meV, or 0.0282 eV (for In, donor, Zn site).", "Measured on ZnSe (F-43m): defect level below the conduction band 28.2 meV (for In, donor, Zn site)."], "structure": {"cell": {"a": 5.666}, "sites": [["Zn", "4a", 0, 0, 0], ["Se", "4c", 0.25, 0.25, 0.25]], "relaxed_in": "r²SCAN", "starting_structure": "a measured one from the Crystallography Open Database"}, "ground_state": {"method": "r²SCAN", "program": "our DFT code", "energy_above_hull_meV_per_atom": 0, "magnetic_order": "none"}, "notes_on_the_results": {"notes": ["VASP then relaxed the perfect cell and three of the defect's structures in HSE06, on the same lattice. The perfect cell's atoms hardly moved. The valence-band top is the perfect cell's highest level, moved by r²SCAN's step from its k-point to the true top, and the gap of 2.4 eV is HSE06's by our DFT code.", "With r²SCAN, VASP also relaxed the states that are stable or nearly so in a larger supercell, of 128 atoms whose images lie 16.0 Å apart, and corrected them likewise. That changed their energies by −0.01 eV at +1 and −0.10 eV at 0. HSE06 wasn't run in that cell, and its energies at those charges are given the same changes.", "As the Fermi level rises through the gap, the defect's charge goes from +1 to 0. (+1/0) is shallow: no deeper state of its electron was found, and a hydrogen-like model with a calculated band mass of 0.14 free-electron masses binds it by roughly 0.021 eV. No negative state was found to be stable in the gap (though the crossing (+1/−1) lies only 0.34 eV inside the conduction band).", "Counting from the valence-band top, the study from r²SCAN's energies, in the same gap, has (+1/0) shallow, about 0.021 eV from the conduction-band bottom by a hydrogen-like model.", "At a charge of +1, it has 4 Se at 2.59 Å, where Zn had 4 Se at 2.45 Å.", "At a charge of −1 it can rearrange, but the best such structure that was found misses being stable by 0.71 eV where it comes nearest: it has 3 Se at 2.72 Å and 3 Zn at 3.05 Å, where Zn had 4 Se at 2.45 Å (of which 1 Se is now 3.47 Å away), and lies 1.4 Å off the site.", "The defect's own relaxation in HSE06 gained 0.00 eV at +1, 0.01 eV at 0 and 0.01 eV at −1.", "A shallow level's depth isn't the hybrid's own, since the model takes its mass and permittivity from the study in r²SCAN. HSE06 often makes so wide a gap too narrow, by a few tenths of an eV or, in the widest, by over 2 eV, so levels may lie further from one edge or both than is given, and one just inside the true gap may be missed."]}, "run_times": {"this_property": ["Our DFT code, r²SCAN single point (2 atoms, 6×6×6 k-mesh): 4 s on 4 vCPUs (Intel Xeon).", "Our DFT code, HSE06 single point (2 atoms, 6×6×6 k-mesh): 4 s on 16 vCPUs (Intel Xeon).", "Our DFT code, r²SCAN single point with band energies (2 atoms, 7×7×7 k-mesh, bands at 4 k-points): 4 s on 4 vCPUs (Intel Xeon).", "Our DFT code, r²SCAN DFPT Γ-point phonons, permittivity and Born charges with their ground state (2 atoms, 7×7×7 k-mesh, 10×10×10 k-mesh for the density and further k-points of its own for the field's response): 21 s on 4 vCPUs (Intel Xeon).", "pydefect, finite-size charge corrections, 16 runs: 2 to 3 s each on 4 vCPUs, summing to 34 s.", "Its runs, timed or not, include those on the perfect crystal, and the semilocal search for the defect's structures."]}}